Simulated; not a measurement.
{"formula": "Ag2Au", "space_group": "Immm", "property": "orbital make-up of the electronic states", "method": {"name": "r²SCAN, with Löwdin's projections of the states", "program": "our DFT code", "known_error": "In our tests on 61 crystals, our DFT code and VASP agreed within 0.05 eV on a centre and 1 point on a share nine times in ten, but another choice of orbitals often changes a share by 10 to 60% of itself, and typically moves a centre by 0.1 eV, or by 0.3 for an early metal's d and 0.7 for a metal's p."}, "notes": ["Our DFT code projects the states on free atoms' orbitals, made orthogonal by Löwdin's method, and our own script averages over energy, so counts and shares are approximate.", "A shell's centre is the mean energy of the middle 80% of its filled states, over all its element's atoms, and its marks are the means around their 10% and 90% points. Its count includes its share of the bonds, so a formally empty shell has one too.", "Energies are from the Fermi level, and states are counted down to −12 eV. A shell may have gaps between its marks, so its centre is a mean and needn't be a level. Weight in a distant band can pull a mark far out, and the centre too.", "Densities of states are of both spins, and are converged to about 5%, except beside narrow peaks and in dips. Those at the Fermi level are averaged over about 0.1 eV, so beside a steep edge they take in its tail.", "These states are calculated without spin–orbit coupling, which would split Au 5d."], "caution": "Some of these results are doubtful; see the notes after them.", "values": {"filled_shells": {"Ag 4d": {"electrons_per_atom": 9.9, "centre_eV": -4.68, "lower_mark_eV": -6.2, "upper_mark_eV": -3.1}, "Au 5d": {"electrons_per_atom": 9.8, "centre_eV": -4.33, "lower_mark_eV": -6.2, "upper_mark_eV": -2.8}}, "states_at_the_fermi_level_per_eV_per_atom": 0.24, "mean_states_per_eV_per_atom_in_ranges_from_the_fermi_level": {"−1.5 to 0 eV": 0.24, "−0.3 to 0 eV": 0.25, "0 to 0.3 eV": 0.24, "0 to 1.5 eV": 0.25}, "shares_at_the_fermi_level_percent": {"Ag 4d": 11, "Au 5d": 9, "the rest": 81}, "states_at_the_fermi_level_per_eV_per_atom_of_its_element": {"Ag 4d": 0.039, "Au 5d": 0.062}}, "structure": {"cell": {"a": 2.883, "b": 4.149, "c": 8.702}, "sites": [["Ag", "4i", 0, 0, 0.3332], ["Au", "2a", 0, 0, 0]], "relaxed_in": "r²SCAN", "starting_structure": "a calculated one from the Alexandria database"}, "ground_state": {"method": "r²SCAN", "program": "our DFT code", "energy_above_hull_meV_per_atom": 0, "magnetic_order": "none"}, "notes_on_the_results": {"notes": ["Within 1.5 eV of the Fermi level the density of states, per eV and atom and averaged over about 0.1 eV, is highest (0.27) at −0.35 eV. Within 1.5 eV of the Fermi level it is lowest (0.22) at the lower end of that range.", "The rest of the states lies in shells that aren't named, such as most elements' outer s, or in no orbital, as between the atoms. At the Fermi level it is so large that the named shells are a poor description. Most metals' empty p shells aren't projected on, so their neighbours' counts and shares take in part of that weight."]}, "run_times": {"this_property": ["Our DFT code, r²SCAN single point with density of states (3 atoms, 13×13×13 k-mesh, 24×24×24 k-mesh for the density of states): 12 s on 16 vCPUs (AMD EPYC)."]}}